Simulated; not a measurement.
{"formula": "Mn2Rh3Si", "space_group": "Cmmm", "property": "magnetocrystalline anisotropy and orbital moments", "method": {"name": "r²SCAN with spin–orbit coupling, in the projected form, by second variation, summed by tetrahedra", "program": "dft", "known_error": "On 20 ferromagnetic metals in our tests, given their measured structures and orders, it had the measured easy direction for 16 and the anisotropy constant within a factor of two for 10, but another order can reverse its sign. r²SCAN has no unique form for spins that can tilt. On 60 random magnets with small cells, in the DFT code but with smearing, older PAW data and coarser k-meshes, the spin–orbit part in its multicollinear form, which we trust less, differed from the projected form's by a median of 21%, and had the other sign for 6. In the projected form, second variation came within 10% of self-consistent runs for 56 of the 58 of those that had both."}, "notes": ["The anisotropy field is 2K/M, the magnetic hardness is √(K/μ₀M²), and the bound on the energy product is for a coercivity as large as that field.", "The anisotropy is for 0 K, and includes the dipolar energy. We haven't tested the orbital moments against measurements.", "An element's sites are numbered as they come in the structure.", "The remaining notes are on the crystal's structure and ground state.", "r²SCAN can give a metal moments that are too large, or that the real one lacks, and can choose the wrong order.", "r²SCAN's large moments on Mn made several metals' volumes over 5% too large in our tests."], "structure": {"cell": {"a": 4.221, "b": 12.678, "c": 6.056}, "sites": [["Mn", "2a", 0, 0, 0], ["Mn", "2d", 0, 0, 0.5], ["Mn", "4i", 0, 0.3336, 0], ["Rh", "4l", 0, 0.5, 0.2597], ["Rh", "8n", 0, 0.1718, 0.2686], ["Si", "4j", 0, 0.3398, 0.5]], "relaxed_in": "r²SCAN", "starting_structure": "a calculated one from the Alexandria database"}, "values": {"anisotropy_constant_MJ_per_m3": 0.22, "anisotropy_energy_meV_per_magnetic_atom": 0.055, "easy_axis": "c", "hard_axis": "b", "direction_is_clear_of_the_k_point_error": true, "anisotropy_field_T": 0.41, "magnetic_hardness_parameter": 0.39, "bound_on_the_energy_product_kJ_per_m3": 304, "spin_magnetisation_T": 1.34, "orbital_moments_μB": {"spins along c": {"Mn1": 0.017, "Mn2": 0.02, "Mn3": 0.016, "Rh1": 0.01, "Rh2": 0.01}, "spins along a": {"Mn1": 0.014, "Mn2": 0.017, "Mn3": 0.016, "Rh1": 0.013, "Rh2": 0.011}}}, "ground_state": {"method": "r²SCAN", "program": "dft", "energy_above_hull_meV_per_atom": 0, "magnetic_order": "ferromagnetic"}, "notes_on_the_results": {"notes": ["Spin–orbit coupling is added to the collinear state by second variation. In r²SCAN the spin moments within atomic spheres are Mn1 4.02, Mn2 3.82, Mn3 3.95, Rh1 0.52, Rh2 0.46, Si −0.03 μB. The magnetic atoms are taken to be those of Mn1, Mn2 and Mn3.", "The easiest direction is c. Spins along a cost 0.055 meV per magnetic atom more, and along b, the hardest, 0.076. The barrier between the first two is K = 0.219 MJ/m³, to within about 0.055 from the k-points and how they are summed.", "In meV per magnetic atom, the energy along a less that along c is made of +0.094 from spin–orbit coupling in second variation with smearing, −0.002 from removing the smearing and −0.036 from the dipolar fields between the atoms (without a sample's shape). Half the change in each element's spin–orbit energy is Mn +0.026, Rh +0.070, Si +0.001. That splits what two elements cause together equally between them, and would add up to the first part if second order were exact.", "Orbital moments are means over a site's atoms, projected on orthogonalised (Löwdin) atomic orbitals, in second variation, and positive where parallel to the atom's spin.", "The dipolar part is summed over the spin density of the run without spin–orbit coupling. It leaves out each atom's field on itself, taking an atom to be all the points that lie nearest to it.", "In its projected form, r²SCAN sees the spin density only along the direction that is being tested, so a tilt of the spins away from that direction has no exchange field.", "The finest k-mesh has 2,400 points. The directions' energies are summed on it by tetrahedra, which have no smearing but converge more slowly with the k-mesh. The density, the spin and orbital moments and the elements' shares have a Gaussian smearing of 0.1 eV. The PAW data and the cutoff, of 528 eV, are the defaults of the DFT code."]}, "run_times": {"this_property": ["r²SCAN single point (12 atoms, 300 k-points, spin-polarised): 16 s on 8 vCPUs (Intel Xeon).", "NumPy and SciPy, dipolar sum over the spin density: 4 s on 8 vCPUs (Intel Xeon).", "r²SCAN single point with force-theorem magnetic anisotropy, continued from the converged state (12 atoms, 300 k-points, 2,400-point k-mesh for the non-self-consistent bands, spin-polarised): 3.5 min on 8 vCPUs (Intel Xeon).", "Together these used 31 vCPU-minutes."]}}